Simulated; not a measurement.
{"formula": "ScSe5", "space_group": "Cmcm", "property": "phonon spectrum", "method": {"name": "harmonic phonons by finite displacements in r²SCAN+rVV10", "program": "Our DFT code for the forces and phonopy 4.13 for the interpolation, with our own scripts for the force constants and sums", "known_error": "In our tests of r²SCAN, 11 of 136 crystals with a measured structure had an imaginary mode, and in 7 crystals whose lowest mode was at 20i to 73i cm⁻¹, VASP's lay within 9 cm⁻¹ of it."}, "notes": ["The force constants are from frozen waves at 6 distinct wavevectors, on a superlattice that is at least 7 Å across. The softest waves were calculated again with more k-points.", "The electrons are smeared by 0.15 eV, which weakens any anomaly that comes from the Fermi surface.", "The zone's boundary is listed only where a wave doubles the cell.", "In a metal an imaginary mode can depend on the functional: in our test on a compound without moments, one of about 70i cm⁻¹ in r²SCAN was a real 75 in PBEsol.", "The k-points can move a metal's low modes far: in our tests a denser mesh raised one by half in one metal, and made a large imaginary one real in another.", "A negative frequency is an imaginary one.", "Wavevectors q are in the reciprocal axes of the conventional cell. After ≡ comes the shortest equivalent one."], "caution": "Some of these results are doubtful; see the notes after them.", "structure": {"cell": {"a": 3.52, "b": 14.296, "c": 12.259}, "sites": [["Sc", "4c", 0, 0.1765, 0.25], ["Se", "4c", 0, 0.82, 0.25], ["Se", "8f", 0, 0.2835, 0.0632], ["Se", "8f", 0, 0.449, 0.6554]], "relaxed_in": "r²SCAN+rVV10", "starting_structure": "a calculated one from the Alexandria database"}, "values": {"has_imaginary_modes": true, "most_imaginary_frequency_cm-1": -12, "most_imaginary_at": "q = (1, 0, 0) ≡ (0, 1, 0)", "highest_frequency_cm-1": 327, "optical_frequencies_at_gamma_cm-1": [29, 44, 44, 45, 46, 64, 65, 82, 94, 95, 104, 111, 112, 115, 115, 118, 127, 129, 131, 133, 144, 144, 145, 203, 205, 206, 222, 240, 246, 262, 263, 324, 324], "frequencies_at_zone_boundary_cm-1": {"q = (1, 0, 0) ≡ (0, 1, 0)": [-12, 16, 20, 44, 46, 49, 57, 58, 64, 66, 77, 91, 94, 111, 111, 113, 113, 116, 121, 121, 130, 134, 134, 136, 141, 147, 202, 204, 205, 223, 240, 246, 261, 266, 325, 327], "q = (0, 0, 1/2)": [15, 15, 20, 20, 42, 42, 63, 63, 65, 65, 81, 81, 90, 90, 92, 92, 112, 112, 125, 125, 129, 129, 136, 136, 145, 145, 203, 203, 211, 211, 242, 242, 263, 263, 324, 324], "q = (1, 0, 1/2) ≡ (0, 1, 1/2)": [29, 29, 31, 31, 52, 52, 59, 59, 65, 65, 87, 87, 88, 88, 89, 89, 112, 112, 126, 126, 129, 129, 135, 135, 138, 138, 203, 203, 211, 211, 242, 242, 262, 262, 325, 325], "q = (1/2, 1/2, 0)": [40, 40, 63, 65, 76, 78, 93, 95, 97, 98, 105, 107, 108, 108, 127, 127, 127, 129, 135, 136, 139, 140, 147, 147, 154, 154, 177, 177, 232, 232, 251, 251, 266, 267, 314, 315], "q = (1/2, 1/2, 1/2)": [63, 63, 75, 75, 82, 82, 84, 84, 97, 97, 101, 101, 106, 106, 125, 125, 130, 130, 135, 135, 139, 139, 144, 144, 165, 165, 177, 177, 232, 232, 251, 251, 266, 266, 314, 314]}, "dispersion_cm-1": {"(ζ, 0, 0)": {"ζ = 0": [0, 0, 0, 29, 44, 44, 45, 46, 64, 65, 82, 94, 95, 104, 111, 112, 115, 115, 118, 127, 129, 131, 133, 144, 144, 145, 203, 205, 206, 222, 240, 246, 262, 263, 324, 324], "ζ = 1/3*": [-39, 54, 61, 62, 72, 72, 73, 82, 93, 105, 106, 107, 115, 117, 121, 123, 123, 129, 132, 135, 136, 136, 139, 141, 151, 166, 172, 175, 233, 237, 248, 249, 260, 261, 314, 315], "ζ = 1/2*": [39, 41, 63, 65, 76, 78, 93, 95, 98, 98, 105, 107, 108, 108, 126, 127, 128, 128, 135, 136, 139, 140, 147, 147, 154, 154, 177, 177, 232, 232, 251, 251, 267, 267, 314, 315], "ζ = 1": [-12, 16, 20, 44, 46, 49, 57, 58, 64, 66, 77, 91, 94, 111, 111, 113, 113, 116, 121, 121, 130, 134, 134, 136, 141, 147, 202, 204, 205, 223, 240, 246, 261, 266, 325, 327]}, "(0, ζ, 0)": {"ζ = 0": [0, 0, 0, 29, 44, 44, 45, 46, 64, 65, 82, 94, 95, 104, 111, 112, 115, 115, 118, 127, 129, 131, 133, 144, 144, 145, 203, 205, 206, 222, 240, 246, 262, 263, 324, 324], "ζ = 1/2*": [7, 12, 20, 29, 44, 47, 51, 54, 64, 66, 79, 93, 95, 108, 111, 112, 113, 116, 119, 125, 128, 132, 133, 140, 143, 146, 203, 205, 206, 223, 240, 246, 261, 265, 324, 326], "ζ = 1": [-12, 16, 20, 44, 46, 49, 57, 58, 64, 66, 77, 91, 94, 111, 111, 113, 113, 116, 121, 121, 130, 134, 134, 136, 141, 147, 202, 204, 205, 223, 240, 246, 261, 266, 325, 327]}, "(0, 0, ζ)": {"ζ = 0": [0, 0, 0, 29, 44, 44, 45, 46, 64, 65, 82, 94, 95, 104, 111, 112, 115, 115, 118, 127, 129, 131, 133, 144, 144, 145, 203, 205, 206, 222, 240, 246, 262, 263, 324, 324], "ζ = 1/4*": [6, 8, 22, 29, 38, 45, 49, 57, 63, 65, 81, 85, 96, 96, 100, 109, 111, 112, 122, 127, 133, 133, 134, 134, 144, 145, 203, 204, 207, 218, 240, 244, 263, 263, 324, 324], "ζ = 1/2": [15, 15, 20, 20, 42, 42, 63, 63, 65, 65, 81, 81, 90, 90, 92, 92, 112, 112, 125, 125, 129, 129, 136, 136, 145, 145, 203, 203, 211, 211, 242, 242, 263, 263, 324, 324]}}, "density_of_states": {"bin_width_cm-1": 20, "percent_of_modes": [1, 3, 8, 10, 10, 12, 21, 6, 4, 1, 3, 5, 6, 4, 0, 4, 2], "percent_imaginary": 0.5}, "mean_frequency_cm-1": null, "zero_point_energy_meV_per_atom": null, "vibrational_entropy_J_per_K_mol_atoms": null, "isochoric_heat_capacity_J_per_K_mol_atoms": null}, "ground_state": {"method": "r²SCAN+rVV10", "program": "our DFT code", "energy_above_hull_meV_per_atom": 128, "magnetic_order": "none"}, "notes_on_the_results": {"notes": ["There are imaginary modes at 1 of the 6 wavevectors that were calculated. The lowest calculated mode is 12i cm⁻¹ at the zone-boundary point q = (1, 0, 0) ≡ (0, 1, 0). It has 91% of its kinetic energy on Se, and moves the atoms mostly along c. Se moves furthest. So the crystal, as calculated, would probably distort at 0 K, unless zero-point motion prevents it. Heat can make such a structure stable, which harmonic phonons can't show. The interpolation between the waves goes down to 39i cm⁻¹, which may be its own error.", "The sums over the modes don't count as values, since they need every mode to be real. With every imaginary mode, which is 0.5% of all, taken as a real one of the same size, the sums over the zone give a mean frequency of 141 cm⁻¹, a zero-point energy of 26.3 meV per atom, and at 298 K an entropy of 39.1 and a heat capacity of 23.8 J/(K·mol of atoms). The lowest gap in the spectrum runs from 251 to 258 cm⁻¹.", "The dispersion's lines are in the reciprocal axes of the conventional cell, and run from Γ up to the wave that doubles the primitive cell. A point with * is interpolated, which is least sure for the lowest branches, and can make a real mode imaginary. On a superlattice under 10 Å across, a low mode with * can be off by half or more, as one was in our test of HfVGe. A mode with * that lies below the lowest calculated one may be the interpolation's own error. Here the interpolation may well make the lowest modes too soft."]}, "run_times": {"this_property": ["Our DFT code, r²SCAN+rVV10 single point, 69 runs: from 17 s (12 atoms, 192 k-points) to 2.6 min (24 atoms, 224 k-points) on 16 vCPUs, summing to 85 min.", "phonopy, phonon spectrum and thermal properties from given force constants (12 atoms): 2 s on 4 vCPUs (AMD EPYC).", "phonopy, phonon density of states from given force constants (12 atoms): 2 s on 4 vCPUs (AMD EPYC).", "phonopy, phonon dispersion from given force constants (12 atoms): 1 s on 4 vCPUs (AMD EPYC).", "Together these used 23 vCPU-hours."]}}